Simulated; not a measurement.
{"formula": "HfRhSi2", "space_group": "Cmcm", "property": "plasma frequency and Fermi velocity", "method": {"name": "r²SCAN", "program": "The DFT code and BoltzTraP2 26.3.1", "known_error": "In our tests on 28 metals, its plasma frequencies missed the measured ones by 13% in the median and were mostly too high, most of all in the magnets Fe and FeSn, at 1.7 and 2.6 times the measured."}, "notes": ["BoltzTraP2 interpolated the bands from 2035 irreducible k-points. The sums over the Fermi surface are at 300 K, without spin–orbit coupling. The plasma frequency is Drude's, unscreened. All electrons are taken to have one mean free path λ, which isn't calculated. Correlations that make electrons heavier are left out."], "values": {"plasma_frequency_eV": 4.16, "rms_fermi_velocity_1e5_m_per_s": 4.81, "resistivity_times_mean_free_path_1e-16_ohm_m2": 14.6, "lowest_plasma_frequency_eV": 2.84, "highest_plasma_frequency_eV": 5.05, "resistivity_times_mean_free_path_along_best_axis_1e-16_ohm_m2": 10.6, "resistivity_times_mean_free_path_along_worst_axis_1e-16_ohm_m2": 27.1}, "structure": {"cell": {"a": 3.598, "b": 17.993, "c": 3.871}, "sites": [["Hf", "4c", 0, 0.0836, 0.25], ["Rh", "4c", 0, 0.3338, 0.25], ["Si", "4c", 0, 0.4627, 0.25], ["Si", "4c", 0, 0.7457, 0.25]], "relaxed_in": "r²SCAN", "starting_structure": "a calculated one from the Alexandria database"}, "ground_state": {"method": "r²SCAN", "program": "dft", "energy_above_hull_meV_per_atom": 101, "magnetic_order": "none"}, "notes_on_the_results": {"notes": ["The plasma frequency is 5.05 eV along a, 4.29 along c and 2.84 along b, with a root mean square of 4.16. On their own k-mesh, these sums have 0.45 states per eV and atom at the Fermi level.", "The resistivity times λ is 10.6 × 10⁻¹⁶ Ω m² along a, 13.5 along c and 27.1 along b, with a harmonic mean of 14.6."]}, "run_times": {"this_property": ["r²SCAN single point with band energies (8 atoms, 432 k-points, bands at 108 k-points): 38 s on 4 vCPUs (Intel Xeon).", "r²SCAN single point with band energies, 7 runs (8 atoms, 432 k-points): from 6 s (bands at 320 k-points) to 27 s (bands at 1,017 k-points) on 16 vCPUs, summing to 98 s.", "BoltzTraP2, band interpolation and Boltzmann transport, 4 runs (8 atoms, 5 bands): from 3 s (108 irreducible k-points) to 22 s (2,035 irreducible k-points) on 4 vCPUs (AMD EPYC), summing to 35 s.", "Together these used 31 vCPU-minutes."]}}